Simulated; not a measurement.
{"formula": "Nb2Rh9Pd", "space_group": "P4/mmm", "property": "electric field gradients and quadrupole couplings", "method": {"name": "r²SCAN", "program": "our DFT code", "known_error": "In our tests on 74 crystals, 83 quadrupole couplings of various elements lay typically 10% from the measured ones, and within 25% four times in five, though small ones can be far off."}, "notes": ["The gradients are for atoms at rest. Vzz is the tensor's principal value of largest size. A coupling is the size of eQVzz/h, for the isotope's tabulated quadrupole moment Q (Stone, IAEA, INDC(NDS)-0833, 2021). A site's number counts its element's sites in the structure's order.", "The gradient at Pd is what is left of large parts that cancel. In our repeats of gradients over 0.3 × 10²¹ V/m² that passed our other checks, our DFT code's and VASP's sizes differed by over a quarter at 3 of 36 sites of Pd and 12 of 55 of Pt."], "caution": "Some of these results are doubtful; see the notes after them.", "values": {"sites": {"Nb": {"Vzz_1e21_V_per_m2": -1.26, "asymmetry": 0.0, "Vzz_axis": "along c", "isotope": "93Nb", "quadrupole_coupling_size_MHz": 9.75, "highest_NQR_line_MHz": 1.63}, "Rh1": {"Vzz_1e21_V_per_m2": 1.02, "asymmetry": 0.0}, "Rh2": {"Vzz_1e21_V_per_m2": -3.23, "asymmetry": 0.65}, "Rh3": {"Vzz_1e21_V_per_m2": -4.11, "asymmetry": 0.0}, "Rh4": {"Vzz_1e21_V_per_m2": -1.49, "asymmetry": 0.14}, "Pd": {"Vzz_1e21_V_per_m2": -1.69, "asymmetry": 0.0, "isotope": "105Pd", "quadrupole_coupling_size_MHz": 27.0, "highest_NQR_line_MHz": 8.11}}}, "structure": {"cell": {"a": 3.857, "c": 11.563}, "sites": [["Nb", "2g", 0, 0, 0.3303], ["Rh", "1c", 0.5, 0.5, 0], ["Rh", "2e", 0, 0.5, 0.5], ["Rh", "2h", 0.5, 0.5, 0.334], ["Rh", "4i", 0, 0.5, 0.1689], ["Pd", "1a", 0, 0, 0]], "relaxed_in": "r²SCAN", "starting_structure": "a calculated one from the Alexandria database"}, "ground_state": {"method": "r²SCAN", "program": "our DFT code", "energy_above_hull_meV_per_atom": 31, "magnetic_order": "none"}, "notes_on_the_results": {"notes": ["By Löwdin's projections, Nb's d orbitals hold 4.09 electrons, and dxy + dx²−y² − (dxz + dyz)/2 − dz² is −0.04, with z along the axis of Vzz. These counts move charge from anions to cations, so they compare only between sites with like neighbours, and to about 0.03 electron. A positive imbalance makes Vzz more positive, but uneven p orbitals, which aren't counted, often outweigh it.", "At Rh1, Rh2, Rh3, Rh4 and Pd, a coarser mesh of k-points may change the gradient by up to a quarter, or by 0.04 × 10²¹ V/m² where it is small."]}, "run_times": {"this_property": ["Our DFT code, r²SCAN single point with electric field gradients (12 atoms, 1,152 k-points): 9 s on 16 vCPUs (AMD EPYC).", "Our DFT code, r²SCAN single point with electric field gradients (12 atoms, 486 k-points): 54 s on 4 vCPUs (Intel Xeon).", "Our DFT code, r²SCAN single point (12 atoms, 486 k-points): 74 s on 4 vCPUs (Intel Xeon).", "Together these used 11 vCPU-minutes."]}}